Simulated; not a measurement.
{"formula": "SrAg2TeSe", "space_group": "P3m1", "property": "large polarons", "method": {"name": "r²SCAN+rVV10, by Fröhlich's model and Feynman's solution of it, from the band masses, the Born charges and the vibrations at Γ, with the response to a field in r²SCAN", "program": "dft", "known_error": "In our tests on six simple semiconductors and halides, the electrons' coupling lay within 20% of the value that follows from measurements in five (listed by Devreese, arXiv:cond-mat/0004497) and was half of it in CuCl (whose measured phonon we took from memory), and holes, edges of d or f bands and compounds of Pb, Bi or Po weren't tested."}, "notes": ["Spin–orbit coupling is left out. Where an edge is made of the levels of Te or Se, other than s levels, it can change that carrier's mass severalfold, and the other values change with the mass.", "Masses are in electron masses, at the polar phonons' energy from each band edge, and α is the Fröhlich coupling. The model leaves out short-range forces, which can trap a carrier whatever its α.", "The remaining notes are on the crystal's structure and ground state.", "r²SCAN+rVV10 puts Cu's and Ag's filled d levels too high, so such a compound's gap is typically 0.6 to 1.1 eV too narrow, and can close.", "With spin–orbit coupling a gap in r²SCAN+rVV10 is usually too narrow, so it needn't be nearer the real one than the gap without."], "caution": "Some of these results are doubtful; see the notes after them.", "values": {"electron_frohlich_coupling": 0.597, "electron_polaron_binding_meV": 11, "electron_polaron_mass_m_e": 0.16, "hole_frohlich_coupling": 1.1, "hole_polaron_binding_meV": 21, "hole_polaron_mass_m_e": 0.62, "mean_longitudinal_polar_phonon_meV": 19}, "structure": {"cell": {"a": 4.533, "c": 7.465}, "sites": [["Ag", "1a", 0, 0, 0], ["Ag", "1b", "1/3", "2/3", 0.2314], ["Sr", "1c", "2/3", "1/3", 0.6442], ["Te", "1a", 0, 0, 0.3792], ["Se", "1b", "1/3", "2/3", 0.8646]], "relaxed_in": "r²SCAN+rVV10", "starting_structure": "a calculated one from the Open Quantum Materials Database"}, "ground_state": {"method": "r²SCAN+rVV10", "program": "dft", "energy_above_hull_meV_per_atom": 82, "magnetic_order": "none"}, "notes_on_the_results": {"notes": ["ε∞ is 7.57 and ε₀ is 13.6, and 1/ε∞ − 1/ε₀, as a mean over directions, is 0.0582. The longitudinal polar modes that screen most lie between 9 and 22 meV.", "Electrons, at Γ: the conductivity mass is 0.14, and α uses ⟨√m⟩² = 0.14. Summed over the polar modes, α is 0.60, and with a mean phonon of 19 meV the length √(ħ/2mω) is 38.1 Å. The polaron is bound by 11.2 meV, and its mass is 0.16.", "Holes, at Γ: the conductivity mass is 0.50, and α uses ⟨√m⟩² = 0.49, over 2 bands. Summed over the polar modes, α is 1.10, and with a mean phonon of 19 meV the length √(ħ/2mω) is 20.3 Å. The polaron is bound by 21.0 meV, and its mass is 0.62. With the band's anisotropy, the coupling is taken to add to the polaron's mass as α = 1.22 would in a round band. By direction and band, the masses run from about 0.12 to 1.5 or more, so one mass stands for them only roughly.", "With so narrow a calculated gap, ε∞ and a light band's mass can be far off, and the polarons' values with them."]}, "run_times": {"this_property": ["r²SCAN+rVV10 finite-difference Γ-point phonons with their ground state (5 atoms, 320 k-points): 59 s on 16 vCPUs (Intel Xeon).", "r²SCAN DFPT permittivity and Born charges with their ground state (5 atoms, 320 k-points, further k-points of its own for the field's response): 40 s on 16 vCPUs (Intel Xeon).", "r²SCAN+rVV10 single point with band energies, 2 runs (5 atoms, 240 k-points): 12 s (bands at 6 k-points) and 18 s (bands at 56 k-points) on 4 vCPUs (Intel Xeon).", "Together these used 28 vCPU-minutes."]}}